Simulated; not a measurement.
{"formula": "RbY(SeO4)2", "space_group": "P-3m1", "property": "effective masses", "method": {"name": "r²SCAN without spin–orbit coupling or phonons, as the bare bands' conductivity masses, averaged over each edge's carriers at 300 K", "program": "The DFT code and BoltzTraP2 26.3.1", "known_error": "We have no test on bands as narrow as its holes', whose masses depend strongly on the functional, and whose real carriers often hop as small polarons, while in our tests the electrons' masses of 12 semiconductors were 8% off HSE06's."}, "notes": ["A carrier's mass is the harmonic mean over directions.", "The distance to the next band is the least at one k-point, among the states within 0.1 eV of the edge.", "The remaining notes are on the crystal's structure and ground state.", "The gap in r²SCAN is typically 20 to 30% too narrow, by our tests."], "caution": "The crystal's structure or ground state is in some doubt; see the notes after the results.", "structure": {"cell": {"a": 5.67, "c": 8.031}, "sites": [["Rb", "1a", 0, 0, 0], ["Y", "1b", 0, 0, 0.5], ["Se", "2d", "1/3", "2/3", 0.2532], ["O", "2d", "1/3", "2/3", 0.0527], ["O", "6i", 0.1766, 0.8234, 0.3265]], "relaxed_in": "r²SCAN", "starting_structure": "a calculated one, made by putting other elements into a structure from the Materials Project or the Crystallography Open Database and relaxing it with the learned potential PET-OMat"}, "values": {"electron_mass_mₑ": 0.6, "electron_masses_by_direction_mₑ": {"in the ab plane": 0.53, "along c": 0.85}, "electron_density_of_states_mass_mₑ": 0.6, "effective_density_of_conduction_states_at_300_K_per_cm3": 1.2e+19, "conduction_bottom_at": "Γ", "distance_to_the_next_conduction_band_eV": 1.13, "hole_mass_mₑ": 16, "hole_masses_by_direction_mₑ": {"in the ab plane": 17, "along c": 14}, "hole_density_of_states_mass_mₑ": 21, "effective_density_of_valence_states_at_300_K_per_cm3": 2.5e+21, "valence_top_at": "K", "distance_to_the_next_valence_band_eV": 0.0}, "ground_state": {"method": "r²SCAN", "program": "dft", "energy_above_hull_meV_per_atom": 22, "magnetic_order": "none"}, "notes_on_the_results": {"notes": ["The remaining notes are on the crystal's structure and ground state.", "The crystal lies 22 meV per atom above another structure of this formula, one built by analogy with a form of RbLuS₂O₈, in space group P2/c."]}, "run_times": {"this_property": ["r²SCAN single point with band energies (12 atoms, 48 k-points, bands at 38 k-points): 11 s on 4 vCPUs (Intel Xeon).", "r²SCAN single point with band energies, 4 runs (12 atoms, 48 k-points): from 7 s (bands at 88 k-points) to 10 s (bands at 320 k-points) on 16 vCPUs, summing to 34 s.", "BoltzTraP2, band interpolation and Boltzmann transport (12 atoms, 7 bands, 314 irreducible k-points): 6 s on 4 vCPUs (AMD EPYC).", "Together these used 10 vCPU-minutes."]}}